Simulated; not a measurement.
{"material": "amorphous SiO₂/largely crystalline HfO₂ with an oxide layer of 75% Ta and 25% Ca", "family": "dipole layers between amorphous silica and largely crystalline hafnia", "design": {"dopant": "Ca", "codopant": "Ta", "share": 75}, "added_cations_1e14_per_cm2": {"Ca": 1.81, "Ta": 5.44}, "method": "Learned potentials made this structure. NEP89 quenched the two films, and PET-MAD relaxed them, and then, with every mass set to 25 u, melted the middle of the stack at 5000 K, held it at 3200 K for 4.5 ps, cooled it to 1400 K in 9 ps and then to 100 K, and relaxed it. r²SCAN at 500 eV (PAW, Γ point, dipole correction) then relaxed it for up to 12 steps, towards 0.12 eV/Å. Atoms tagged 0 stayed where the potentials put them, and those tagged 2 moved as one body. The undoped stacks' and crystalline oxides' values were calculated beforehand in the DFT code, with the same PAW files. A threshold shift is the vacuum step of a blank, which is the same stack with a layer of HfO₂, less this stack's.", "check_against_measurements": "This method missed its check: for six elements, differences between mean shifts were 0.32 V off, where 0.25 was allowed and predicting no change gives 0.44. That supports a large change's direction, and not its size. The other quantities are unchecked. No measured shift was compared for Ca.", "limits": "There is no silicon channel, gate metal or fixed charge, and the layer was put at the interface by hand. The potentials have no explicit long-range electrostatics. PET-MAD's energies favour large dipoles more than r²SCAN's do, so it probably exaggerates differences between layers. The slab's free faces can set its gap. The melt's height is fixed by an assumed volume for each oxide, which the added thickness mostly repeats.", "note": "This is one small glass. Its step scatters from glass to glass by 0.6 to 1.2 V, depending on the layer, so only the mean of many is a prediction. A state's shares are as the DFT code divides it among the atoms, and another division would give other shares.", "zero_of_the_shifts": "The blank only adds HfO₂ to HfO₂, which should shift nothing, yet its vacuum step lies 0.26 ± 0.05 V from that of the stack with no layer, for an unknown cause. So the zero of these shifts is unsure by about that much, and those from the blank were mostly more negative than the measured ones.", "threshold_shift_of_all_cells_V": {"mean": -0.268, "standard_error": 0.07, "cells": 128, "mean_from_the_stack_with_no_layer": -0.003}, "r2SCAN": {"vacuum_step_hafnia_less_silica_eV": 0.039, "slab_gap_eV": 3.378, "highest_filled_state_shares": {"O": 0.96, "Si": 0.0, "Hf": 0.04, "Ta": 0.0, "Ca": 0.0}, "lowest_empty_state_shares": {"O": 0.35, "Si": 0.0, "Hf": 0.1, "Ta": 0.55, "Ca": 0.0}, "threshold_shift_V": -0.586, "largest_force_left_eV_per_angstrom": 0.1, "dopants": {"Ca": {"effective_coordination_number": 4.71, "oxygen_bond_angstrom": 2.294, "share_of_its_oxygens_on_Si": 0.67, "share_of_its_oxygens_on_Hf": 0.33}, "Ta": {"effective_coordination_number": 4.79, "oxygen_bond_angstrom": 1.932, "share_of_its_oxygens_on_Si": 0.25, "share_of_its_oxygens_on_Hf": 0.68}}, "Si_O_Si_bridges": 42, "oxygens_on_one_Si": 12, "O_O_bonds": 0}, "structure_from_the_learned_potentials": {"cell_angstrom": [10.5, 10.5, 30.0], "elements": "O O Si Si O O O O O Si O O O Si Si Si O O Si O Si O O Si O Si O Si O O O O O O O Si Si O Si O Si Si Si O O O Si Si O Si O O O O Si O O Si O O O O O O Si O O O O O Si O Hf O O O O Hf Hf Hf O O O O O Hf O Hf O Hf O O O O Hf Hf O O Hf O O O Hf Hf Hf O O O O Hf O O Hf O O Hf Hf O O O O O O O O Hf O Hf O O O O Hf O O O Hf Hf O Hf O O Hf O O O Ta O O O Ta O O O O Ca O O Ta O O Ta O Ca O Ta O O Ta", "tags": "0101110001010011111010110011101101100000001000010100000110111011010100112212122211112121211122221212111212221122211211221221111211121221222112121111111111111111111111111", "positions_angstrom": [[4.548, 9.423, 6.524], [9.829, 3.418, 9.611], [1.286, 8.733, 9.133], [0.238, 2.128, 10.091], [4.276, 3.178, 10.897], [3.624, 0.534, 10.741], [8.358, 1.677, 8.694], [8.595, 7.397, 7.987], [8.01, 4.345, 7.799], [4.665, 6.811, 10.426], [7.079, 8.586, 6.034], [9.952, 0.894, 10.79], [4.397, 6.359, 8.911], [4.321, 5.8, 7.414], [4.011, 9.011, 13.912], [3.21, 9.539, 11.138], [9.165, 8.942, 10.234], [9.937, 9.579, 12.754], [6.882, 3.721, 12.781], [0.946, 1.65, 8.676], [9.335, 7.524, 9.443], [2.76, 8.645, 8.445], [5.926, 1.366, 9.917], [4.068, 4.281, 12.081], [8.089, 6.135, 5.808], [7.242, 4.876, 6.454], [7.326, 4.418, 11.364], [4.366, 1.818, 10.024], [6.903, 9.124, 19.049], [6.336, 0.711, 5.552], [2.907, 9.054, 12.666], [0.542, 5.129, 12.27], [6.229, 2.314, 7.591], [4.181, 8.343, 10.624], [2.756, 3.903, 12.929], [0.662, 1.818, 7.065], [0.393, 9.435, 6.458], [3.767, 2.085, 8.526], [6.037, 2.273, 5.994], [2.039, 2.406, 6.489], [8.977, 3.139, 8.263], [6.831, 1.205, 8.592], [9.141, 10.118, 11.392], [0.237, 0.528, 6.159], [6.647, 10.227, 7.971], [4.456, 2.57, 5.853], [3.451, 2.866, 7.108], [9.236, 9.871, 14.213], [1.895, 8.942, 6.016], [1.168, 3.675, 12.506], [9.952, 2.892, 6.98], [6.951, 3.549, 5.482], [3.434, 4.455, 7.391], [9.718, 8.455, 5.865], [8.378, 7.651, 6.4], [3.785, 5.805, 11.411], [1.28, 2.726, 11.161], [3.227, 8.516, 6.871], [4.962, 7.715, 13.964], [6.479, 2.157, 12.842], [7.642, 10.447, 11.862], [3.613, 6.975, 6.544], [6.225, 6.744, 10.722], [5.387, 4.416, 13.021], [6.135, 9.835, 6.473], [8.789, 6.38, 10.427], [0.512, 7.299, 9.309], [7.726, 9.178, 14.152], [0.296, 9.447, 8.071], [5.799, 5.492, 6.848], [7.521, 6.039, 11.382], [1.659, 9.284, 10.595], [1.492, 0.164, 22.988], [5.327, 8.919, 22.509], [7.509, 3.685, 20.87], [0.124, 0.168, 24.461], [9.578, 7.103, 20.375], [9.329, 1.914, 24.088], [1.491, 7.164, 22.987], [9.329, 8.913, 24.091], [0.293, 7.418, 17.492], [4.991, 6.199, 17.75], [9.677, 9.131, 18.982], [6.522, 8.395, 16.542], [5.372, 7.167, 24.467], [6.803, 7.321, 14.662], [8.184, 0.164, 24.517], [2.887, 10.152, 18.417], [2.604, 1.914, 22.705], [8.302, 5.405, 19.962], [10.002, 4.608, 19.331], [4.708, 3.702, 16.924], [0.124, 7.167, 24.462], [8.184, 3.665, 24.515], [4.076, 8.913, 24.092], [6.74, 7.165, 22.993], [8.651, 7.149, 15.582], [0.077, 5.42, 22.504], [10.081, 0.352, 17.502], [7.852, 1.915, 22.705], [8.204, 10.331, 17.207], [7.656, 6.741, 18.419], [4.188, 2.486, 18.544], [1.492, 3.665, 22.988], [3.238, 5.522, 20.684], [8.183, 7.164, 24.518], [5.372, 0.166, 24.466], [7.853, 5.416, 22.704], [7.008, 7.172, 20.764], [6.085, 10.33, 17.269], [7.854, 8.914, 22.705], [5.372, 3.666, 24.467], [4.076, 5.414, 24.093], [2.556, 6.331, 16.136], [1.746, 9.065, 19.677], [4.077, 1.913, 24.094], [1.391, 8.124, 15.773], [7.613, 2.848, 16.069], [0.077, 8.919, 22.505], [5.326, 5.419, 22.51], [2.311, 6.127, 18.81], [0.124, 3.666, 24.46], [2.931, 3.665, 24.515], [9.923, 4.473, 15.738], [9.762, 1.738, 19.116], [7.814, 1.983, 19.911], [7.395, 4.252, 18.461], [6.741, 0.164, 22.994], [4.256, 4.209, 19.572], [4.556, 8.949, 18.315], [4.994, 10.194, 13.327], [2.932, 0.164, 24.516], [8.501, 8.143, 17.219], [0.077, 1.919, 22.503], [2.605, 8.915, 22.701], [7.724, 0.25, 20.879], [9.328, 5.414, 24.09], [6.74, 3.665, 22.993], [5.325, 1.92, 22.509], [0.867, 3.215, 19.232], [4.232, 0.801, 17.353], [2.931, 7.164, 24.515], [8.283, 8.825, 20.495], [2.604, 5.415, 22.703], [1.8, 3.87, 20.802], [2.563, 1.454, 19.292], [0.696, 7.563, 19.4], [6.175, 1.656, 18.782], [2.28, 3.635, 17.813], [3.093, 9.093, 15.229], [3.3, 5.314, 17.423], [8.163, 3.887, 13.735], [10.339, 1.88, 16.378], [10.097, 9.476, 15.544], [6.219, 0.553, 15.434], [9.673, 5.845, 14.005], [0.839, 7.38, 14.125], [6.547, 5.521, 15.551], [6.599, 4.17, 16.781], [1.658, 6.847, 20.94], [0.323, 2.885, 13.646], [6.712, 0.455, 13.599], [7.695, 6.579, 12.9], [1.575, 7.055, 12.103], [8.714, 0.929, 14.233], [5.712, 7.507, 18.983], [4.488, 7.046, 20.273], [1.41, 9.972, 17.175], [9.445, 2.916, 15.028]]}, "structure_after_r2SCAN": {"cell_angstrom": [10.5, 10.5, 30.0], "elements": "O O Si Si O O O O O Si O O O Si Si Si O O Si O Si O O Si O Si O Si O O O O O O O Si Si O Si O Si Si Si O O O Si Si O Si O O O O Si O O Si O O O O O O Si O O O O O Si O Hf O O O O Hf Hf Hf O O O O O Hf O Hf O Hf O O O O Hf Hf O O Hf O O O Hf Hf Hf O O O O Hf O O Hf O O Hf Hf O O O O O O O O Hf O Hf O O O O Hf O O O Hf Hf O Hf O O Hf O O O Ta O O O Ta O O O O Ca O O Ta O O Ta O Ca O Ta O O Ta", "tags": "0101110001010011111010110011101101100000001000010100000110111011010100112212122211112121211122221212111212221122211211221221111211121221222112121111111111111111111111111", "positions_angstrom": [[4.548, 9.423, 6.524], [9.834, 3.418, 9.609], [1.286, 8.733, 9.133], [0.267, 2.148, 10.085], [4.336, 3.209, 10.865], [3.623, 0.557, 10.735], [8.358, 1.677, 8.694], [8.595, 7.397, 7.987], [8.01, 4.345, 7.799], [4.723, 6.831, 10.407], [7.079, 8.586, 6.034], [10.012, 0.904, 10.787], [4.397, 6.359, 8.911], [4.321, 5.8, 7.414], [4.142, 8.978, 13.853], [3.248, 9.548, 11.122], [9.201, 8.953, 10.188], [10.029, 9.54, 12.684], [6.972, 3.71, 12.733], [0.946, 1.65, 8.676], [9.352, 7.522, 9.43], [2.76, 8.645, 8.445], [5.928, 1.359, 9.912], [4.157, 4.295, 12.069], [8.089, 6.135, 5.808], [7.242, 4.876, 6.454], [7.342, 4.416, 11.297], [4.378, 1.831, 10.02], [7.194, 9.039, 18.907], [6.336, 0.711, 5.552], [2.993, 9.052, 12.648], [0.642, 5.129, 12.202], [6.229, 2.314, 7.591], [4.227, 8.363, 10.586], [2.845, 3.906, 12.906], [0.662, 1.818, 7.065], [0.393, 9.435, 6.458], [3.767, 2.085, 8.526], [6.037, 2.273, 5.994], [2.039, 2.406, 6.489], [8.977, 3.139, 8.263], [6.831, 1.205, 8.592], [9.211, 10.111, 11.356], [0.237, 0.528, 6.159], [6.647, 10.227, 7.971], [4.456, 2.57, 5.853], [3.451, 2.866, 7.108], [9.359, 9.851, 14.158], [1.895, 8.942, 6.016], [1.269, 3.683, 12.453], [9.952, 2.892, 6.98], [6.951, 3.549, 5.482], [3.434, 4.455, 7.391], [9.718, 8.455, 5.865], [8.378, 7.651, 6.4], [3.877, 5.823, 11.412], [1.358, 2.747, 11.102], [3.227, 8.516, 6.871], [5.086, 7.678, 13.872], [6.566, 2.15, 12.801], [7.712, 10.436, 11.804], [3.613, 6.975, 6.544], [6.291, 6.773, 10.662], [5.477, 4.403, 13.006], [6.135, 9.835, 6.473], [8.836, 6.362, 10.398], [0.512, 7.299, 9.309], [7.842, 9.179, 14.092], [0.296, 9.447, 8.071], [5.799, 5.492, 6.848], [7.562, 6.032, 11.338], [1.693, 9.269, 10.593], [1.696, 0.138, 22.859], [5.531, 8.892, 22.379], [7.708, 3.662, 20.771], [0.328, 0.141, 24.331], [9.785, 7.08, 20.239], [9.533, 1.887, 23.959], [1.695, 7.138, 22.857], [9.533, 8.886, 23.961], [0.47, 7.36, 17.38], [5.221, 6.147, 17.646], [9.911, 9.117, 18.871], [6.692, 8.357, 16.482], [5.576, 7.14, 24.338], [6.926, 7.327, 14.624], [8.388, 0.137, 24.387], [3.081, 10.123, 18.295], [2.808, 1.888, 22.575], [8.527, 5.363, 19.855], [10.242, 4.594, 19.231], [4.945, 3.668, 16.825], [0.328, 7.14, 24.332], [8.388, 3.638, 24.386], [4.28, 8.886, 23.962], [6.944, 7.138, 22.864], [8.807, 7.171, 15.474], [0.28, 5.393, 22.374], [10.265, 0.324, 17.416], [8.056, 1.888, 22.575], [8.391, 10.319, 17.116], [7.84, 6.625, 18.273], [4.376, 2.444, 18.422], [1.695, 3.638, 22.858], [3.46, 5.484, 20.572], [8.387, 7.137, 24.388], [5.576, 0.139, 24.336], [8.057, 5.389, 22.574], [7.236, 7.149, 20.63], [6.279, 10.315, 17.232], [8.058, 8.887, 22.575], [5.576, 3.639, 24.338], [4.28, 5.387, 23.964], [2.766, 6.318, 16.041], [1.966, 9.027, 19.555], [4.281, 1.886, 23.964], [1.552, 8.079, 15.701], [7.726, 2.81, 15.95], [0.281, 8.892, 22.375], [5.53, 5.392, 22.38], [2.528, 6.109, 18.687], [0.328, 3.639, 24.33], [3.135, 3.638, 24.386], [9.984, 4.454, 15.685], [9.965, 1.72, 19.008], [8.024, 1.985, 19.782], [7.685, 4.097, 18.383], [6.945, 0.137, 22.864], [4.447, 4.185, 19.417], [4.797, 8.96, 18.268], [5.108, 10.17, 13.272], [3.136, 0.137, 24.386], [8.69, 8.104, 17.153], [0.28, 1.892, 22.373], [2.809, 8.888, 22.571], [7.931, 0.236, 20.723], [9.532, 5.387, 23.96], [6.944, 3.638, 22.864], [5.529, 1.893, 22.38], [1.081, 3.174, 19.106], [4.414, 0.776, 17.235], [3.135, 7.137, 24.385], [8.524, 8.815, 20.405], [2.808, 5.388, 22.573], [2.019, 3.825, 20.669], [2.73, 1.417, 19.155], [0.919, 7.521, 19.286], [6.359, 1.592, 18.683], [2.494, 3.599, 17.681], [3.268, 9.061, 15.195], [3.511, 5.274, 17.313], [8.299, 3.86, 13.621], [10.506, 1.862, 16.282], [10.25, 9.456, 15.463], [6.373, 0.525, 15.382], [9.764, 5.824, 13.943], [0.976, 7.338, 14.067], [6.761, 5.496, 15.449], [6.815, 4.174, 16.721], [1.873, 6.811, 20.814], [0.442, 2.88, 13.586], [6.818, 0.444, 13.554], [7.775, 6.566, 12.845], [1.666, 7.049, 12.05], [8.847, 0.913, 14.155], [5.938, 7.465, 18.875], [4.706, 7.0, 20.156], [1.59, 9.944, 17.074], [9.565, 2.879, 14.966]]}, "run_times": ["melt and quench of 2 cells with the learned potential PET-MAD, 64 runs (169 atoms): 2,121 to 4,996 s each on 4 vCPUs (AMD EPYC, Intel Xeon).", "r²SCAN relaxation, 128 runs (169 atoms): 104 to 1,045 s each on 16 vCPUs (AMD EPYC, Intel Xeon).", "HSE06 single point, 4 runs (169 atoms): 406 to 755 s each on 16 vCPUs (AMD EPYC)."]}